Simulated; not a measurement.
{"subject": "Diffusion of one Cu adatom on Mo(110) with Sb in a quarter of its top layer", "series": ["Adatoms on Mo(110) with Sb in a quarter of its top layer, in which the adatom changes", "Cu adatoms on Mo(110), with a solute in a quarter of its top layer, in which the solute changes"], "substrate": "The cell has Mo₆₀Sb₄ and one adatom, in 10.89 × 10.89 Å at 109°, and is 22.2 Å high. It was cut from the bcc crystal (a = 3.143 Å in r²SCAN+rVV10), with close-packed rows along x, and its lowest 32 atoms are held. The added element's arrangement is a chosen model, p(2×2), and wasn't compared with others, such as mixed, clustered or misfitted ones. The clean slab was relaxed in each semilocal method, also from one random shake, which found nothing lower by over 0.02 eV. No other reconstruction was tried, whatever the real face does.", "method": {"r²SCAN+rVV10": "Plane-wave PAW in the DFT code, with a cutoff of 450 eV (the middle of a smooth one), 3 × 3 k-points centred on Γ, Gaussian smearing of 0.15 eV extrapolated to zero, and a dipole correction. Sites and saddles were run without spin, unless a test of each found a lower magnetic state. Each site and saddle is converged to 0.03 eV/Å on DFT's own forces, and each saddle's DFT curvature along its path is negative or nearly zero, unless a doubt says otherwise. Forces had an SCF tolerance of 1e-6 eV an atom, which is looser than the default. Each energy had the default, and the program's search for lower electronic states.", "PBEsol": "Converged in the same way at its own lattice constant (-0.4%), with a cutoff of 420 eV. Its points began at r²SCAN+rVV10's, and it had no search of its own for other sites or paths.", "RPBE": "Converged in the same way at its own lattice constant (+1.0%), with a cutoff of 420 eV. Its points began at r²SCAN+rVV10's, and it had no search of its own for other sites or paths.", "search": "The learned potential PET-MAD-S v1.6.0 and then PET-OMat-S v1.0.0, corrected to this case's 35 r²SCAN+rVV10 points, proposed the structures. From 14 unlike places it found 2 sites and traced 4 paths between sites, and 5 exchanges with one surface atom, of which DFT followed the lowest if it came within about 0.6 eV of the hops. Every energy here is DFT's, but which sites a saddle joins, and the stability of each point in other directions, rest on that corrected potential.", "left_out": "The energies have no zero-point or thermal part, and no spin–orbit coupling. The cell is neutral, and the surface has no defects but those named."}, "known_errors": ["No measurement on a strained, capped, alloyed or partly covered metal was compared. Against 87 measured barriers on flat faces, mostly of metals, r²SCAN+rVV10's median error is 26% (0.08 eV), more often too high than too low, which misses our mark of 20%. Between cases that share an adatom or a substrate and differ by over 0.1 eV, it has the right order in 169 of 186 pairs, with a mean error of 47% of the mean difference. The measurements have errors too, and those of different laboratories sometimes differ severalfold. On the 67 that all three have, the median errors are 25% in r²SCAN+rVV10, 26% in PBEsol and 19% in RPBE.", "Against 26 measured adsorption energies of metal atoms, nearly all on metals, r²SCAN+rVV10's median error is 26% (0.53 eV; always guessing the measured median gives 15%), and it binds too strongly in 21. That misses our mark of 10%.", "A harder search from other starts, begun on another potential, was made for 24 random cases of this sort. It changed none of 31 barriers by over 0.03 eV, and 2 more had a value in only one of the searches. Rearranged structures are only met by chance, and it met one over 0.1 eV below the usual search's lowest in 1 of those cases. In one its lowest site was 1.6 eV (20%) higher.", "In 15 random cases on flat metals, two more layers with a finer k-mesh and more vacuum changed barriers by a mean of 0.01 eV (2% of their mean size) and at most 0.03 eV, and adsorption energies by a mean of 0.04 eV (1% or less of their mean size) and at most 0.14 eV. In 1 case the larger cell gave no barrier. In one more the two cells' lowest sites were unlike structures, 2.8 eV apart.", "In 11 random cases on flat metals, a wider cell changed barriers by a mean of 0.01 eV (3% of their mean size) and at most 0.07 eV, and adsorption energies by a mean of 0.04 eV (1% of their mean size) and at most 0.11 eV. In one more the two cells' lowest sites were unlike structures, 1.1 eV apart."], "meanings": "An adsorption energy is from the clean slab and the free atom, and is negative where the atom binds. A barrier for hopping is the highest saddle on the lowest route that was found from the adatom's lowest site to a copy of it, less that site's energy. A structure counts as rearranged, and not as a site, if an atom of the slab has left its place, or if the adatom lies over 2 Å below where it would touch the slab from above (by covalent radii). In an exchange the adatom takes a surface atom's place, and that atom becomes the adatom. Its barrier also counts from the lowest site.", "doubts": ["Some of these results are doubtful; see the notes after them."], "energies_eV": {"barrier for hopping, in the easiest direction": {"r²SCAN+rVV10": 0.68, "PBEsol": 0.68, "RPBE": 0.55}, "barrier for exchange with a surface atom": {"r²SCAN+rVV10": 0.585, "PBEsol": 0.721, "RPBE": 0.562}, "adsorption energy": {"r²SCAN+rVV10": -3.26, "PBEsol": -3.284, "RPBE": -2.472}, "energy after an exchange, from the adatom's lowest site": {"r²SCAN+rVV10": -0.908}}, "agreement_between_methods": ["The barrier for hopping spans 0.130 eV among these 3 methods, or 20% of their mean size.", "The adsorption energy spans 0.812 eV among these 3 methods, or 27% of their mean size.", "Of the easiest hop and exchange, the easiest hop is lower in PBEsol, while exchange is lower in r²SCAN+rVV10, while the two lie within 0.02 eV in RPBE.", "They agree on the sign of each energy that more than one of them gives."], "rates_per_second": {"about": "At 25, 100, 250 and 400 °C, for crossing one copy of that saddle from the site that its barrier counts from, by transition-state theory with no tunnelling or recrossing. Every method takes r²SCAN+rVV10's prefactors, which treat the adatom alone, on a held slab, as a quantum harmonic oscillator. The prefactors haven't been checked against measurements, and an error of 0.1 eV in a barrier changes a rate 49-fold at 25 °C and 5.6-fold at 400 °C.", "hopping, in the easiest direction": {"prefactor": "3.0e12, 3.0e12, 3.0e12, 3.0e12 (from vibrations of 2.3, 3.0 and 5.1 THz at the site, and 2.1 and 5.4 THz across the saddle)", "r²SCAN+rVV10": "9.6e0, 2.0e3, 8.4e5, 2.4e7", "PBEsol": "9.6e0, 2.0e3, 8.4e5, 2.4e7", "RPBE": "1.5e3, 1.1e5, 1.5e7, 2.3e8", "fastest_over_slowest": "1.6e2, 57, 18, 9.4"}, "exchange with a surface atom": {"prefactor": "3.0e12, 3.0e12, 3.0e12, 3.0e12 (assumed to be that for hopping in the easiest direction, so these rates may be tenfold off or more)", "r²SCAN+rVV10": "3.9e2, 3.8e4, 6.9e6, 1.2e8", "PBEsol": "1.9e0, 5.5e2, 3.4e5, 1.2e7", "RPBE": "9.5e2, 7.7e4, 1.2e7, 1.9e8", "fastest_over_slowest": "4.9e2, 1.4e2, 34, 16"}}, "routes_in_r²SCAN+rVV10": {"barrier for hopping, in the easiest direction": "Routes of this height span the whole plane. On the corrected potential one of them has 2 moves, of 2.2 and 3.3 Å, and advances by (-1.8, 5.1) Å.", "barrier for exchange with a surface atom": "On the corrected potential the Sb atom that is pushed out ends 3.0 Å from where the adatom was."}, "sites_and_saddles_in_r²SCAN+rVV10": {"lowest site": {"place": "0.2 Å from a threefold site", "nearest_neighbours_A": "2 Mo at 2.57, 1 Mo at 2.59", "height_over_the_clean_slab's_outermost_atom_A": 1.35, "most_displaced_atom_of_the_slab": "Mo, by 0.11 Å", "adatom's_Bader_charge_e": -0.23, "adatom's_Hirshfeld_moment_muB": 0.0, "change_in_the_work_function_eV": -0.14, "atoms_around_the_adatom_A": "Cu 0.00 0.00 0.00; Mo 0.56 1.66 -1.88; Mo -1.37 -1.08 -1.88; Mo 1.46 -1.03 -1.88; Sb -2.18 1.54 -1.39; Sb -0.37 -3.61 -1.34; Sb 3.28 1.55 -1.34; Mo -0.44 0.31 -3.99"}, "saddle of the hop": {"energy_over_the_lowest_site_eV": 0.68, "place": "0.6 Å from a short bridge", "nearest_neighbours_A": "1 Mo at 2.40, 1 Sb at 2.67", "height_over_the_clean_slab's_outermost_atom_A": 1.72, "most_displaced_atom_of_the_slab": "Sb, by 0.07 Å", "adatom's_Bader_charge_e": -0.1, "adatom's_Hirshfeld_moment_muB": 0.0, "change_in_the_work_function_eV": -0.22, "adatom's_rough_share_of_the_motion_along_the_path": 0.98, "atoms_around_the_adatom_A": "Cu 0.00 0.00 0.00; Mo -0.76 -0.03 -2.28; Sb 2.00 -0.02 -1.77; Mo 0.13 -2.59 -2.26; Mo 1.05 2.53 -2.28; Mo -1.66 2.53 -2.27; Sb -3.47 -0.04 -1.76"}, "saddle of the exchange": {"energy_over_the_lowest_site_eV": 0.585, "nearest_neighbours_A": "1 Sb at 2.43, 1 Mo at 2.53, 2 Mo at 2.59", "height_over_the_clean_slab's_outermost_atom_A": 0.87, "most_displaced_atom_of_the_slab": "Sb, by 1.74 Å, with its neighbours 1 Cu at 2.43, 1 Mo at 2.72, 2 Mo at 2.83 Å", "adatom's_Bader_charge_e": -0.28, "adatom's_Hirshfeld_moment_muB": 0.0, "change_in_the_work_function_eV": 0.12, "adatom's_rough_share_of_the_motion_along_the_path": 0.6, "atoms_around_the_adatom_A": "Cu 0.00 0.00 0.00; Sb 1.39 1.96 0.38; Mo -1.21 -1.71 -1.42; Mo -1.93 0.91 -1.45; Mo 1.51 -1.52 -1.45; Mo -0.22 -0.32 -3.53; Mo -0.16 3.51 -1.40; Mo 3.37 1.01 -1.40"}, "end of the exchange": {"energy_over_the_lowest_site_eV": -0.908, "nearest_neighbours_A": "1 Sb at 2.47, 1 Mo at 2.49, 2 Mo at 2.62, 1 Mo at 2.72, 2 Mo at 2.76, 2 Mo at 2.90, 1 Mo at 2.93", "height_over_the_clean_slab's_outermost_atom_A": -0.67, "most_displaced_atom_of_the_slab": "Sb, by 1.81 Å, with its neighbours 1 Cu at 2.47, 1 Mo at 2.84, 2 Mo at 2.86 Å", "place": "in the place of the atom that it pushed out", "adatom's_Bader_charge_e": -0.5, "adatom's_Hirshfeld_moment_muB": 0.0, "change_in_the_work_function_eV": 0.12, "atoms_around_the_adatom_A": "Cu 0.00 0.00 0.00; Sb 0.78 1.10 2.08; Mo -0.82 -1.15 -2.05; Mo -2.61 0.14 0.11; Mo 1.00 -2.42 0.11; Mo 1.06 1.50 -2.01; Mo -0.70 2.67 0.19; Mo 2.75 0.23 0.19; Mo 1.86 -1.07 -1.96; Mo -1.62 1.40 -1.96; Mo -1.69 -2.39 0.09; Mo 1.98 2.80 0.14"}, "other site 1": {"energy_over_the_lowest_site_eV": 0.267, "nearest_neighbours_A": "1 Mo at 2.45, 1 Sb at 2.50, 2 Mo at 2.76", "height_over_the_clean_slab's_outermost_atom_A": 1.35, "most_displaced_atom_of_the_slab": "Sb, by 0.76 Å", "adatom's_Bader_charge_e": -0.22, "adatom's_Hirshfeld_moment_muB": 0.0, "change_in_the_work_function_eV": -0.09, "atoms_around_the_adatom_A": "Cu 0.00 0.00 0.00; Mo 0.87 1.23 -1.93; Sb -1.37 -1.94 -0.79; Mo 1.41 -1.49 -1.85; Mo -1.88 0.83 -1.85; Mo -0.15 -0.21 -4.02; Mo 3.49 1.13 -1.90; Mo -0.10 3.67 -1.90"}}, "clean_surface": {"work_function_eV": {"r²SCAN+rVV10": 4.38, "PBEsol": 4.37, "RPBE": 4.13}, "top_layer's_d_band_centre_from_the_Fermi_level_eV": {"r²SCAN+rVV10": {"Mo": -0.26}}}, "free_atom": {"moment_muB": {"r²SCAN+rVV10": 1.0, "PBEsol": 1.0, "RPBE": 1.0}}, "notes_on_the_results": {"doubts": ["r²SCAN+rVV10 converged on a lower minimum than the one given, which the search's last paths don't include, so it may have missed a lower site."]}, "run_times": ["r²SCAN+rVV10 relaxation of a bulk metal in the DFT code (1 atoms): 9 s on 8 vCPUs (AMD EPYC).", "r²SCAN+rVV10 relaxation of a clean slab (64 atoms): 667 s on 16 vCPUs (AMD EPYC).", "search for sites and paths on the learned potential PET-MAD-S v1.6.0 (65 atoms): 188 s on 8 vCPUs (AMD EPYC).", "r²SCAN+rVV10 single points that steer the search in the DFT code, 4 runs (65 atoms): 63 to 511 s each on 16 vCPUs (AMD EPYC, AMD EPYC 9755, Intel Xeon, Intel Xeon 6975P-C).", "search for sites and paths on the learned potential PET-OMat-S v1.0.0, corrected to the DFT points so far, 4 runs (65 atoms): 330 to 545 s each on 8 vCPUs (AMD EPYC).", "r²SCAN+rVV10 points that settle a minimum, and its search for lower states, in the DFT code, 4 runs (65 atoms): 512 to 1,232 s each on 16 vCPUs (AMD EPYC, AMD EPYC 9755, Intel Xeon).", "r²SCAN+rVV10 points that settle a saddle, and its search for lower states, in the DFT code, 3 runs (65 atoms): 1,109 to 2,694 s each on 16 vCPUs (AMD EPYC 9755, Intel Xeon).", "r²SCAN+rVV10 single point of a clean slab, with the search for lower states, in the DFT code (64 atoms): 907 s on 16 vCPUs (AMD EPYC).", "r²SCAN+rVV10 states of a free atom in the DFT code (1 atoms): 31 s on 8 vCPUs (AMD EPYC).", "r²SCAN+rVV10 single points for the adatom's vibrations in the DFT code, 2 runs (65 atoms): 226 to 244 s each on 16 vCPUs (AMD EPYC).", "PBEsol relaxation of a bulk metal in the DFT code (1 atoms): 7 s on 8 vCPUs (AMD EPYC).", "PBEsol relaxation of a clean slab, 2 runs (64 atoms): 40 to 296 s each on 16 vCPUs (AMD EPYC).", "PBEsol single point of a clean slab, with the search for lower states, in the DFT code (64 atoms): 336 s on 16 vCPUs (AMD EPYC).", "PBEsol states of a free atom in the DFT code (1 atoms): 11 s on 8 vCPUs (AMD EPYC).", "PBEsol points that settle a minimum, and its search for lower states, in the DFT code, 2 runs (65 atoms): 438 to 559 s each on 16 vCPUs (Intel Xeon).", "PBEsol points that settle a saddle, and its search for lower states, in the DFT code, 2 runs (65 atoms): 225 to 325 s each on 16 vCPUs (AMD EPYC).", "RPBE relaxation of a bulk metal in the DFT code (1 atoms): 7 s on 8 vCPUs (AMD EPYC).", "RPBE relaxation of a clean slab, 2 runs (64 atoms): 37 to 339 s each on 16 vCPUs (AMD EPYC).", "RPBE single point of a clean slab, with the search for lower states, in the DFT code (64 atoms): 314 s on 16 vCPUs (AMD EPYC).", "RPBE states of a free atom in the DFT code (1 atoms): 11 s on 8 vCPUs (AMD EPYC).", "RPBE points that settle a minimum, and its search for lower states, in the DFT code, 2 runs (65 atoms): 232 to 554 s each on 16 vCPUs (AMD EPYC, Intel Xeon).", "RPBE points that settle a saddle, and its search for lower states, in the DFT code, 2 runs (65 atoms): 257 to 655 s each on 16 vCPUs (AMD EPYC, AMD EPYC 9755)."]}